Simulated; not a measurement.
{"subject": "A step of wet etching: the Si–Si bond of Si(OH)–Si at a corner of a ten-atom cage cut from silicon and capped with H, as on a (111) face, attacked in water by H₃O⁺ (hydrolysis), with 3 further water molecules", "context": "The cluster is a free molecule that stands for one site of silicon, with no lattice to hold it. The etchant is met in acid baths. Clusters and etchants are crossed systematically, so this needn't be a workable etch, and one step's rate isn't a film's etch rate.", "cluster_smiles": "O[Si:1]12[SiH2][SiH]3[SiH2][SiH]([SiH2][SiH]([SiH2]3)[SiH2:2]1)[SiH2]2", "etchant_smiles": "[OH3+:3]", "numbered_atoms": "1 is the centre, 2 leaves it, and 3 or an atom like it attacks. Protons on N, O, S and halogens are free to move, so the names are of the starting forms.", "total_charge": 1, "method": {"search": "A learned potential (OrbMol-v2), with a correction for the solvent that we fitted to DFT, searched at random for the complexes, intermediates and saddles, with protons passing directly or by way of the other molecules. It kept only paths on which the named etchant breaks the named bond, though a water may bind the centre too, and which leave the cluster's other bonds whole. So an attack by another of the molecules, on another bond or on a capping group may be faster. Most of that search ran on a quicker network that we taught to copy the potential, which then refined the lowest. All structures are closed shells, so no path by way of radicals, or of the solid's own electrons and holes, was searched.", "structures_and_vibrations": "B3LYP-D4 in PySCF, in a C-PCM continuum of water with SMD's radii (but at least 2 Å for metals), then converged the lowest candidates, followed each saddle downhill to both its ends by relaxations in short steps, and gave the vibrations, by differences of its forces. Its basis is def2-SVP on H to F, and def2-TZVP on heavier atoms without the main groups' f functions, with diffuse functions on N, chalcogens and halogens. Every structure, vibration and energy here is from DFT or beyond. ", "energies": "Final energies are single points by PySCF, in the def2-TZVPD basis with density fitting, in SMD's continuum of water at 25 °C, with SMD18's radii for Br and I and at least 2 Å for each metal. Elements past Kr have def2's scalar-relativistic core potentials, and there is no other relativity, no spin–orbit coupling and no counterpoise correction. The second continuum is C-PCM, with 1.2 times the van der Waals radii (1.32 Å for H, and at least 2.4 Å for metals) and no surface tensions. The values in a vacuum are on the same structures. There most ions with two or more negative charges don't bind their last electrons, which only the basis holds in. CCSD(T) is a composite estimate of its basis limit in a vacuum, with ωB97M-V's solvation energy added: Hartree–Fock in quadruple zeta, MP2's correlation extrapolated from triple and quadruple zeta (both by PySCF), and Psi4's DLPNO-CCSD(T) less its local MP2 in triple zeta, with its normal cut-offs, but for a tight one on pairs and looser ones on triples. The bases are jun-cc-pV(n+d)Z for H, B to F and Al to Cl, cc-pwCVnZ for the d block, and aug-cc-pwCVnZ less its highest diffuse shell for the heavier p block, with core potentials from Cu on. The d block's outer cores and the heavier p block's d shells are correlated, and other cores are frozen. On 14 small reactions of ours, the local approximation was 0.014 eV (0.6% of their mean size) from canonical CCSD(T) on average, and at most 0.04 eV (3%), and bound every complex a little too weakly.", "charges_and_bond_orders": "Charges, Wiberg's bond orders (both in intrinsic atomic orbitals) and frontier levels are ωB97M-V's in SMD. Atoms are numbered by their lines in that point's own structure, and angles are in degrees.", "free_energies": "A free energy adds to each method's energy the zero-point and thermal terms of a rigid rotor and harmonic oscillator, with Grimme's free-rotor entropy for soft modes, at 1 mol/L. Each state is the lowest arrangement that was found for it, with no symmetry number or entropy of conformers, so values are for one bond. Changes of conformer and of hydrogen bonds, the moves of protons away from an intermediate's centre or within the reactants' and products' complexes, and a metal's uptake of water are all taken to be fast.", "barriers_and_rates": "The barrier is the largest rise in free energy along the path, from the separate reactants, their complex, or any intermediate that is reached before that rise's top. B3LYP-D4, with estimated thermal terms, judges which minima off the path are so reached. But where such a minimum seemed deep enough to raise the barrier, and its way in lay within about 30 kJ/mol of that top, ωB97M-V at 25 °C settles it for all methods. Every method's barrier is along the path that is lowest by ωB97M-V, which needn't be its own lowest. Rates are Eyring's, with no tunnelling or recrossing. The continuum is that of pure water at 25 °C at every temperature, which is a rough stand-in for a hot or concentrated bath, and its own entropy is counted in the energy. Bringing molecules together costs a gas's entropy here, so a barrier from the separate reactants probably grows too fast with temperature, by roughly 15 kJ/mol in 100 K, and these rates give no reliable activation energy."}, "known_errors": "These calculations missed their check against measurements, in every method. On 31 measured rates of molecules in water, ωB97M-V's barriers are 13 kJ/mol (17%) off on average, which is over a hundredfold in rate. It orders 49 of 53 clearly different pairs of molecules' rates rightly, but its differences are about as far off as the measured ones are large. Against 19 etch rates of Si, Ge and their compounds, each taken as one site's barrier, it's 27 kJ/mol (30%) off, and orders only 16 of 21 clear pairs rightly, so it doesn't predict selectivities. Its 22 activation energies are 30 kJ/mol (51%) too low on average. No molecule tested an oxidation, fluoride's attack on Si, or any bond of Si or Ge but Si–O, and nothing tested HfO₂, ZrO₂, a low-k film or any III–V compound but AlN. For Si–Si and Si–H bonds, ωB97M-V's barriers are 4 kJ/mol (5%) off on average against five etch rates of silicon, in baths with no oxidant. H₃O⁺ has to stay beside the bond, and one of its own few waters attacks, so its barrier is probably higher than in a bath. Water's own path also runs in such a bath, so a barrier above water's doesn't mean that this etchant slows the step. In our own tests, three new searches in place of the one, with an earlier and less thorough way of following them up, moved 102 barriers by 4 kJ/mol (6%) on average, 13 of them by over 10, and by at most 26. Converging and vibrating the structures again in a triple-zeta basis on every atom moved 21 smaller cases' barriers by 1.2 kJ/mol (1.4%) on average, and by at most 4. The forces leave out the grid's response. Adding it, on a finer grid, moved 34 structures' free energies by 0.3 kJ/mol on average (0.4% of a typical barrier), and by at most 3.", "separate_reactants": {"about": "The zero of every level is the cluster alone at 1 mol/L, and the etchant together with its waters at 1 mol/L, each in the continuum.", "cluster": {"centre": "Si2", "centre's_charge": 0.55, "centre's_neighbours": [{"atoms": "Si2–Si10", "group": "SiH₂(Si), which leaves", "length_ang": 2.346, "bond_order": 0.97, "charge": 0.21}, {"atoms": "Si2–O1", "group": "OH", "length_ang": 1.681, "bond_order": 0.74, "charge": -0.9, "hydrogen_bonds_accepted": 0, "angle_from_the_leaving_atom": 106}, {"atoms": "Si2–Si3", "group": "SiH₂(Si)", "length_ang": 2.354, "bond_order": 0.95, "charge": 0.19, "angle_from_the_leaving_atom": 109}, {"atoms": "Si2–Si11", "group": "SiH₂(Si)", "length_ang": 2.354, "bond_order": 0.95, "charge": 0.19, "angle_from_the_leaving_atom": 109}], "highest_filled_eV": -9.051, "lowest_empty_eV": 0.163}, "etchant_with_its_waters": {"molecules": "H₃O⁺ + 3 H₂O", "highest_filled_eV": -12.24, "imaginary_modes_counted_as_real_per_cm": ["30i"]}}, "mechanism": "direct: no adduct of the new group was found to lie on the path", "lowest_path_found": [{"point": "the reactants' complex", "molecules": "Si₁₀H₁₆O + H₃O⁺ + 3 H₂O", "free_energy_at_25_C_kJ_per_mol": {"ωB97M-V": 29.1, "PBE0-D3(BJ)": 21.7, "r²SCAN-D4": 25.8, "LC-ωPBE-D3(BJ)": 27.7, "ωB97M-V in C-PCM": 33.7}, "energy_without_thermal_terms_by_ωB97M-V_kJ_per_mol": -37.0, "centre": "Si2", "centre's_charge": 0.51, "centre's_neighbours": [{"atoms": "Si2–Si10", "group": "SiH₂(Si), which leaves", "length_ang": 2.353, "bond_order": 0.95, "charge": 0.19}, {"atoms": "Si2–O1", "group": "OH", "length_ang": 1.691, "bond_order": 0.72, "charge": -0.85, "hydrogen_bonds_accepted": 1, "angle_from_the_leaving_atom": 110}, {"atoms": "Si2–Si3", "group": "SiH₂(Si)", "length_ang": 2.351, "bond_order": 0.96, "charge": 0.21, "angle_from_the_leaving_atom": 109}, {"atoms": "Si2–Si11", "group": "SiH₂(Si)", "length_ang": 2.346, "bond_order": 0.97, "charge": 0.22, "angle_from_the_leaving_atom": 110}]}, {"point": "saddle 1", "what": "Between the two ends of its descents, Si2–O12 forms, Si2–Si10 breaks, H16 moves from O1 to Si10, H34 moves from O12 to O15 and H38 moves from O14 to O1.", "unstable_mode_per_cm": "37i", "that_mode_mostly_changes": ["Si2–Si10"], "free_energy_at_25_C_kJ_per_mol": {"ωB97M-V": 154.4, "PBE0-D3(BJ)": 155.7, "r²SCAN-D4": 152.0, "LC-ωPBE-D3(BJ)": 173.3, "ωB97M-V in C-PCM": 176.5}, "energy_without_thermal_terms_by_ωB97M-V_kJ_per_mol": 85.9, "centre": "Si2", "centre's_charge": 1.04, "centre's_neighbours": [{"atoms": "Si2–Si10", "group": "SiH₂(Si), which leaves", "length_ang": 3.763, "bond_order": 0.06, "charge": -0.31}, {"atoms": "Si2–O1", "group": "OH", "length_ang": 1.69, "bond_order": 0.66, "charge": -0.84, "hydrogen_bonds_accepted": 1, "angle_from_the_leaving_atom": 59}, {"atoms": "Si2–Si3", "group": "SiH₂(Si)", "length_ang": 2.36, "bond_order": 0.94, "charge": 0.16, "angle_from_the_leaving_atom": 82}, {"atoms": "Si2–Si11", "group": "SiH₂(Si)", "length_ang": 2.361, "bond_order": 0.94, "charge": 0.18, "angle_from_the_leaving_atom": 81}, {"atoms": "Si2–O12", "group": "OH", "length_ang": 1.692, "bond_order": 0.71, "charge": -0.82, "hydrogen_bonds_accepted": 1, "angle_from_the_leaving_atom": 163}], "other_changing_bonds": [{"atoms": "O1–H38", "length_ang": 1.431, "bond_order": 0.24}, {"atoms": "O12–H34", "length_ang": 1.495, "bond_order": 0.2}, {"atoms": "O14–H38", "length_ang": 1.062, "bond_order": 0.58}, {"atoms": "O15–H34", "length_ang": 1.038, "bond_order": 0.62}]}, {"point": "the products' complex", "molecules": "Si₁₀H₁₈O₂ + H₃O⁺ + 2 H₂O", "energy_without_thermal_terms_by_ωB97M-V_kJ_per_mol": -88.0, "centre": "Si2", "centre's_charge": 1.05, "centre's_neighbours": [{"atoms": "Si2–Si10", "group": "SiH₃(Si), which leaves", "length_ang": 7.159, "bond_order": 0, "charge": 0.41}, {"atoms": "Si2–O1", "group": "OH", "length_ang": 1.671, "bond_order": 0.74, "charge": -0.85, "hydrogen_bonds_accepted": 1}, {"atoms": "Si2–Si3", "group": "SiH₂(Si)", "length_ang": 2.353, "bond_order": 0.93, "charge": 0.17}, {"atoms": "Si2–Si11", "group": "SiH₂(Si)", "length_ang": 2.345, "bond_order": 0.95, "charge": 0.19}, {"atoms": "Si2–O13", "group": "OH", "length_ang": 1.674, "bond_order": 0.72, "charge": -0.86, "hydrogen_bonds_accepted": 1}], "imaginary_modes_counted_as_real_per_cm": ["26i"]}], "barrier": {"range_over_the_methods_kJ_per_mol": 24.5, "that_range_as_percent_of_ωB97M-V's_barrier": 16, "by_ωB97M-V_it_runs": "from the separate reactants to saddle 1", "its_parts_by_ωB97M-V_kJ_per_mol": {"energy_in_a_vacuum": 231.5, "the_continuum": -145.6, "zero_point_energy": 6.9, "thermal_enthalpy": -6.5, "minus_T_times_entropy": 68.0}}, "rates": [{"celsius": 25, "barrier_by_ωB97M-V_kJ_per_mol": 154.4, "log10_of_the_rate_per_second_with_1_mol_per_L_of_etchant": {"ωB97M-V": -14.3, "PBE0-D3(BJ)": -14.5, "r²SCAN-D4": -13.8, "LC-ωPBE-D3(BJ)": -17.6, "ωB97M-V in C-PCM": -18.1}, "log10_of_the_dilute_rate_constant_from_the_separate_reactants_by_ωB97M-V_L_per_mol_s": -14.3}, {"celsius": 80, "barrier_by_ωB97M-V_kJ_per_mol": 166.8, "log10_of_the_rate_per_second_with_1_mol_per_L_of_etchant": {"ωB97M-V": -11.8, "PBE0-D3(BJ)": -12.0, "r²SCAN-D4": -11.5, "LC-ωPBE-D3(BJ)": -14.6, "ωB97M-V in C-PCM": -15.1}}, {"celsius": 160, "barrier_by_ωB97M-V_kJ_per_mol": 185.1, "log10_of_the_rate_per_second_with_1_mol_per_L_of_etchant": {"ωB97M-V": -9.4, "PBE0-D3(BJ)": -9.5, "r²SCAN-D4": -9.1, "LC-ωPBE-D3(BJ)": -11.6, "ωB97M-V in C-PCM": -12.0}}], "net_reaction": {"about": "That bond's reaction with the neutral reagent, between separate molecules in the continuum with no explicit water, each at 1 mol/L but for water, which is pure. Against eight measured equilibria, ωB97M-V's net reactions are 28 kJ/mol (109%) too favourable for the four in which HF replaces a borate's OH, and 6 (47%) off on average for the rest.", "smiles": "O + O[Si]12[SiH2][SiH]3[SiH2][SiH]([SiH2][SiH]([SiH2]3)[SiH2]1)[SiH2]2 >> O[Si]1(O)[SiH2][SiH]2[SiH2][SiH]([SiH3])[SiH2][SiH]([SiH2]2)[SiH2]1", "free_energy_at_25_C_kJ_per_mol": {"ωB97M-V": -58.8, "PBE0-D3(BJ)": -37.1, "r²SCAN-D4": -52.6, "LC-ωPBE-D3(BJ)": -41.7, "CCSD(T)": -49.3, "ωB97M-V in C-PCM": -61.9}, "energy_without_thermal_terms_by_ωB97M-V_kJ_per_mol": -76.6}, "other_saddles_or_held_points": {"about": "These are the structures' own B3LYP-D4 energies, with no thermal terms, above the reactants' complex. None is on the paths above.", "list": [{"between": ["the reactants' complex", "a side reaction's product"], "is_a_saddle": true, "energy_kJ_per_mol": 115.5, "changing_bonds_ang": ["O–Si 1.87", "O–H 1.02", "Si–O 1.86", "O–H 1.17", "O–H 1.56", "O–H 1.26"]}, {"between": ["the products' complex", "a side reaction's product"], "is_a_saddle": true, "energy_kJ_per_mol": 144.6, "changing_bonds_ang": ["O–H 1.56", "Si–Si 3.44", "Si–H 2.33", "O–H 1.47", "O–H 1.02", "O–H 1.05"]}, {"between": ["the reactants' complex", "an intermediate with the bond broken and a new group on the centre"], "is_a_saddle": false, "energy_kJ_per_mol": 149.3, "changing_bonds_ang": ["Si–Si 3.82"]}, {"between": ["the reactants' complex", "an adduct"], "is_a_saddle": true, "energy_kJ_per_mol": 150.6, "changing_bonds_ang": ["Si–O 1.87", "O–H 1.25", "O–H 1.17", "O–H 1.70"]}, {"between": ["the products' complex", "an intermediate with the bond broken and a new group on the centre"], "is_a_saddle": true, "energy_kJ_per_mol": 154.3, "changing_bonds_ang": ["O–H 1.12", "O–H 1.43", "Si–H 1.95", "O–H 1.06"]}, {"between": ["the reactants' complex", "an intermediate with the bond broken and a new group on the centre"], "is_a_saddle": true, "energy_kJ_per_mol": 157.4, "changing_bonds_ang": ["Si–Si 3.80", "O–H 1.08", "O–H 1.39"]}, {"between": ["the products' complex", "an adduct"], "is_a_saddle": true, "energy_kJ_per_mol": 158.3, "changing_bonds_ang": ["Si–Si 3.64", "Si–H 2.45"]}, {"between": ["an intermediate with the bond broken and a new group on the centre", "an adduct"], "is_a_saddle": true, "energy_kJ_per_mol": 179.7, "changing_bonds_ang": ["Si–Si 3.30", "O–H 0.97"]}]}, "starts_in_the_search": 8580, "series": ["A bond at a corner of a ten-atom cage cut from silicon and capped with H, as on a (111) face, in which what changes is the centre's groups", "Si–Si bonds of a centre with OH in cages cut from silicon, in which what changes is the site", "M(OH)–M′ in a ten-atom cage, as on a (111) face, in which what changes is the elements", "Si(OH)–Si at a corner of a ten-atom cage cut from silicon and capped with H, as on a (111) face with each etchant"], "run_times": ["search by a learned potential (OrbMol-v2) plus a model of solvation (40 atoms): 837 s on 32 vCPUs (AMD EPYC).", "convergence of saddles, with the descents to their ends, by B3LYP-D4 in C-PCM water, in PySCF, 11 runs (40 atoms): 899 to 8,839 s each on 32 vCPUs (AMD EPYC, Intel Xeon).", "relaxation of the lowest candidates by B3LYP-D4 in C-PCM water, in PySCF, 2 runs (40 atoms): 1,342 to 1,482 s each on 32 vCPUs (AMD EPYC).", "vibrations by B3LYP-D4 in C-PCM water, in PySCF, 8 runs (27 to 40 atoms): 783 to 2,489 s each on 32 vCPUs (AMD EPYC, Intel Xeon).", "def2-TZVPD single points in PySCF, in four functionals in SMD water, and in ωB97M-V also in C-PCM and a vacuum, 9 runs (40 atoms): 776 to 1,391 s each on 16 vCPUs (AMD EPYC, Intel Xeon).", "search by a learned potential (OrbMol-v2) plus a model of solvation, 3 runs (13 to 30 atoms): 60 to 310 s each on 16 vCPUs (AMD EPYC, Intel Xeon).", "relaxation of the lowest candidates by B3LYP-D4 in C-PCM water, in PySCF, 2 runs (27 to 30 atoms): 78 to 766 s each on 16 vCPUs (AMD EPYC).", "relaxation of the lowest candidates by B3LYP-D4 in C-PCM water, in PySCF, 2 runs (3 to 13 atoms): 17 to 107 s each on 4 vCPUs (AMD EPYC).", "vibrations by B3LYP-D4 in C-PCM water, in PySCF, 2 runs (3 to 13 atoms): 7 to 149 s each on 4 vCPUs (AMD EPYC, Intel Xeon).", "search by a learned potential (OrbMol-v2) plus a model of solvation (3 atoms): 10 s on 4 vCPUs (AMD EPYC).", "def2-TZVPD single points in PySCF, in four functionals in SMD water, and in ωB97M-V also in C-PCM and a vacuum, 2 runs (27 to 30 atoms): 598 to 897 s each on 8 vCPUs (AMD EPYC).", "def2-TZVPD single points in PySCF, in four functionals in SMD water, and in ωB97M-V also in C-PCM and a vacuum, 2 runs (3 to 13 atoms): 18 to 98 s each on 4 vCPUs (AMD EPYC)."]}